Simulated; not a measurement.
{"material": "amorphous B₆₇H₂₄N₉ at 1.426 g/cm³", "nominal_atomic_percent": {"B": 67.0, "H": 24.0, "N": 9.0}, "how_its_cells_were_made": "Learned potentials (NEPs) cooled 6 melts of about 121 atoms (starting temperature 2300 to 2800 K) at 5 to 22 K/ps, at the stated density. Of several coolings of each, the amorphous one of lowest energy was annealed by the learned potential PET-MAD. The amorphous ones were 6 from NEP89. VASP, in r²SCAN+rVV10 without spin, then relaxed each glass's atoms at 0 K. Springs hindered gas molecules from forming while it was hot. The density is an input. So fast a quench leaves far more dangling bonds than a real film has, and the composition may really crystallise or unmix.", "cell": "Number 1 of 5. One cell's values scatter about the glass's.", "atoms_in_the_cell": {"B": 80, "H": 29, "N": 11}, "structure": {"method": "A learned potential's quench, last relaxed in r²SCAN+rVV10 by our DFT code.", "cubic_cell_side_angstrom": 10.687, "positions_angstrom": {"B": [[10.38, 10.03, 4.51], [6.92, 4.65, 6.15], [3.62, 7.92, 0.28], [9.88, 9.31, 10.24], [8.64, 10.36, 9.2], [0.3, 4.99, 9.86], [7.68, 3.33, 7.07], [4.64, 9.33, 5.84], [0.03, 10.66, 0.76], [6.45, 10.65, 0.52], [6.7, 8.0, 9.38], [7.77, 5.47, 0.48], [10.64, 8.15, 9.23], [6.12, 5.3, 8.9], [10.64, 2.57, 5.69], [9.24, 7.96, 5.64], [2.21, 4.38, 5.53], [10.66, 4.82, 8.04], [1.78, 2.8, 6.17], [9.99, 4.27, 5.36], [2.63, 3.02, 4.57], [6.11, 5.78, 7.16], [1.62, 2.42, 3.18], [9.37, 5.55, 10.51], [8.36, 6.91, 0.35], [7.49, 0.1, 1.97], [0.26, 7.35, 7.69], [7.79, 6.16, 6.68], [8.13, 4.13, 10.46], [7.14, 6.58, 8.32], [9.48, 1.36, 0.87], [9.59, 3.11, 4.11], [2.62, 6.54, 0.78], [8.83, 2.96, 9.5], [7.53, 1.31, 0.6], [3.51, 6.89, 7.29], [2.31, 7.26, 9.91], [10.47, 3.42, 9.07], [8.6, 1.36, 9.9], [3.95, 7.52, 9.01], [2.9, 6.1, 8.71], [10.04, 9.14, 1.34], [8.57, 8.53, 0.63], [8.68, 4.64, 6.38], [7.55, 4.09, 8.8], [7.09, 9.21, 1.21], [8.33, 9.02, 3.73], [5.18, 7.22, 10.09], [7.14, 0.45, 9.71], [2.83, 8.88, 9.36], [10.45, 4.63, 3.67], [0.09, 1.69, 3.77], [7.46, 1.74, 3.63], [10.04, 6.3, 8.99], [1.35, 1.96, 4.8], [9.89, 0.37, 10.1], [4.59, 5.56, 9.73], [6.78, 8.13, 5.38], [8.81, 5.62, 8.02], [0.06, 3.1, 2.74], [3.4, 4.97, 0.35], [9.86, 3.79, 10.69], [9.03, 3.92, 8.0], [3.22, 4.59, 9.36], [4.43, 6.41, 0.73], [0.77, 5.25, 5.03], [1.92, 5.5, 10.17], [1.63, 4.33, 3.7], [8.53, 9.37, 2.15], [1.47, 8.18, 8.55], [6.86, 6.5, 10.04], [5.0, 6.9, 6.62], [7.3, 9.41, 10.14], [0.81, 6.71, 5.94], [1.93, 7.02, 7.31], [6.25, 10.25, 4.15], [3.02, 8.55, 7.64], [9.62, 0.03, 2.19], [0.69, 4.21, 6.46], [6.17, 4.05, 7.65]], "H": [[8.8, 10.17, 8.03], [2.35, 1.93, 2.38], [6.66, 7.93, 8.11], [9.92, 5.47, 3.01], [0.54, 10.18, 5.35], [10.04, 1.83, 6.4], [5.06, 6.25, 1.72], [3.15, 10.48, 6.77], [0.51, 2.5, 8.83], [3.78, 2.78, 4.36], [9.0, 3.13, 1.75], [7.09, 2.39, 0.89], [6.28, 8.44, 1.63], [2.28, 2.22, 7.08], [6.39, 0.81, 8.85], [5.23, 3.32, 7.72], [2.04, 6.76, 1.79], [2.82, 9.97, 9.82], [7.64, 2.17, 6.81], [0.12, 8.34, 1.78], [1.17, 0.22, 0.94], [4.56, 0.55, 4.9], [6.49, 4.47, 5.06], [2.28, 4.91, 2.9], [3.54, 4.12, 1.16], [3.17, 3.53, 8.86], [3.13, 5.03, 5.91], [5.29, 0.17, 0.69], [3.71, 8.91, 0.93]], "N": [[9.91, 2.87, 1.32], [10.22, 0.36, 3.49], [5.43, 8.09, 5.94], [6.81, 0.59, 3.24], [7.02, 9.05, 4.32], [3.5, 9.53, 6.7], [7.94, 7.39, 5.86], [8.24, 2.74, 3.81], [10.42, 7.53, 6.36], [5.09, 10.38, 4.96], [9.45, 8.93, 4.62]]}}, "density": {"method": "It's an input.", "g_per_cm3": 1.43}, "pressure": {"method": "The static pressure at that density, in r²SCAN+rVV10 by our DFT code.", "known_error": "It was within 1.5 GPa of VASP's in 19 films. It depends on the quench, and isn't a prediction of a deposited film's stress.", "gpa": -0.9}, "thermal_conductivity": {"method": "Calculated by the harmonic theory of Allen and Feldman, in r²SCAN+rVV10 without spin, by our plane-wave PAW DFT code. That relaxed the cell's atoms again at its volume, to 0.003 eV/Å, and found its force constants by perturbation theory, at 500 eV and the k-point (¼, ¼, ¼). They were interpolated to 4×4×4 wavevectors, with the long-ranged forces of the Born charges. A mode's diffusivity sums its couplings to the others by the heat flux, and we gave that sum's delta function a Gaussian's standard deviation of 2.1 meV, which is four spacings of the lower half of the modes. The modes have Bose–Einstein statistics, and the structure is frozen at every temperature. Anharmonicity, the long free paths of sound waves, any electrons' heat and a film's interfaces are left out.", "known_error": "It failed its check, and can read far too low. For 17 films of silicon nitride, silicon and carbon at room temperature, it gave a median 0.7 of the measured value, and 0.4 to 1.0 for eight in ten. It told them apart no better than one constant does. Hydrogenated silicon came out at a third of the measured value, and a bulk diamond-like carbon at under a tenth. Three carbon films read 0.8 to 1.5 at room temperature, and 0.4 to 0.9 at 100 K.", "cautions": ["Some of these results are doubtful; see the notes after them."], "at_300_k_w_per_m_k": 0.57, "along_x_y_and_z_at_300_k_w_per_m_k": [0.557, 0.606, 0.546], "by_temperature_w_per_m_k": {"100 K": 0.225, "150 K": 0.332, "200 K": 0.426, "250 K": 0.506, "300 K": 0.57, "400 K": 0.661, "500 K": 0.718, "600 K": 0.755}, "notes_on_the_results": {"cautions": ["In this cell, halving or doubling the Gaussian changes the value at 100 K by 16%."]}}, "dielectric_response": {"method": "Perturbation theory in r²SCAN+rVV10 by our DFT code, on a shifted 2×2×2 mesh, with the ions' part from the harmonic modes at Γ. One soft mode can dominate that part in a cell.", "known_error": "These weren't checked against measurements, and defect levels in a quenched cell's gap can inflate them. In 16 cells the electronic constant was a median 7% above that of a method in VASP, and the static one 11%.", "electronic_dielectric_constant": 4.72, "static_dielectric_constant": 5.59, "mean_born_charges_e": {"B": 0.32, "H": -0.13, "N": -1.97}}, "notes_on_the_results": {"remarks": ["One melt gave no relaxation. The relaxation stalled."]}, "run_times": ["r²SCAN+rVV10 relaxation, perturbation theory with a field and Allen–Feldman sums in our DFT code (120 atoms): 657 s on 16 vCPUs (AMD EPYC)."]}